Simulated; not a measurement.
{"property": "core-level binding energies and their shifts (XPS)", "surface": "α-cristobalite SiO₂(101) with 4.9 single silanols per nm²", "species": "What this step leaves on the surface.", "step": "Co-reactant's ligand exchange, on α-cristobalite SiO₂(101) with 4.9 single silanols per nm²: first HfCl₄ binds at O–H and loses Cl as HCl; and in this step N₂H₄ replaces the grafted group's Cl with NHNH₂, releasing HCl", "equation": "O–HfCl₃* + N₂H₄ → O–HfCl₂(NHNH₂)* + HCl", "notation": "A star marks what is bound to the surface. The atoms before a grafted atom count the surface's hydrogens that its ligands have taken, and it may be bonded to more.", "molecules": ["HfCl₄, hafnium tetrachloride", "N₂H₄, hydrazine", "HCl, hydrogen chloride"], "structure_from": "r²SCAN+rVV10 in our DFT code relaxed it, after a search with a learned potential. In that functional the step's energy is +0.31 eV, where a negative one is downhill. That doesn't show that the step occurs, and the product may have lower forms.", "series": ["Core levels after a step on several surfaces: first HfCl₄ binds at X–H and loses Cl as HCl; and in this step N₂H₄ replaces the grafted group's Cl with NHNH₂, releasing HCl, changing the surface", "Core levels after a step on α-cristobalite SiO₂(101) with 4.9 single silanols per nm²: first MCl₄ binds at O–H and loses Cl as HCl; and in this step N₂H₄ replaces the grafted group's Cl with NHNH₂, releasing HCl, changing the central atom M", "Core levels after a step on α-cristobalite SiO₂(101) with 4.9 single silanols per nm²: first HfL₄ binds at O–H and loses L as HL; and in this step N₂H₄ replaces the grafted group's L with NHNH₂, releasing HL, changing the ligand L", "Core levels after a step on α-cristobalite SiO₂(101) with 4.9 single silanols per nm²: first HfCl₄ binds at O–H and loses Cl as HCl; and in this step HY replaces the grafted group's Cl with Y, releasing HCl, changing the molecule HY"], "slab": "The slab was cut from the bulk crystal, with two sheets of tetrahedra. Its lowest layers are held at the bulk's places, and their cut bonds are capped with H. Its top was annealed with the learned potential PET-MAD-S 1.6, and r²SCAN+rVV10 then chose among several forms. Here its cell has 64 O, 32 Si, 18 H, Hf, 2 Cl and 2 N in all, on 1.63 nm², which makes 0.61 of the added species per nm².", "definition": "A binding energy is the energy that takes one electron out of that atom's core shell, with the other electrons relaxed and the nuclei held, as in the main line of an X-ray photoelectron spectrum (XPS). It counts from the clean face's vacuum level, with the substrate's own lines held where they are on the clean face, as spectra are aligned in practice. A measured spectrum counts from the sample's Fermi level, and so lies several eV lower, so it's the distances between the lines here, the substrate's included, that compare with one. A shift is this line less the other, so that a positive one is a higher binding energy. Its initial-state part is the change in the depth of the shell's Kohn–Sham level without a hole, and its final-state part is the rest, which is negative where the hole is better screened. Satellites, multiplets and vibrations are left out.", "method": "Plane-wave PAW DFT in VASP 6.6.1, in r²SCAN, HSE06 and PBEsol, all on that one structure, with a cutoff of 450 eV, real-space projectors, Gaussian smearing of 0.05 eV, the Γ point, and the Coulomb kernel cut off across the vacuum. The PAW files are O, Si_GW, H, Hf_sv_GW, Cl_GW and N_GW. Each energy is the difference of two self-consistent total energies, with and without the hole (ΔSCF). The hole is spherical and has no spin, and the rest of the core is frozen. The runs have no spin. The electron leaves the slab. Our own classical correction turns the thin slab, with a hole in every cell, into a thick solid with one hole. It treats the hole as a charge in a layered dielectric (after Komsa and Pasquarello, Phys. Rev. Lett. 110, 095505, 2013), whose permittivity is the slab's own answer to a field in r²SCAN. With a hole the bands' fillings are held, with few or no empty bands, so VASP's warnings of too few bands and of their order are expected. The energy is minimised until a step gains under 3 meV, or for at most 16 steps (twice, if those still gain over 30), in PBEsol from the ground state's orbitals, and then in each other functional from the last one's. That aims at the state which grows out of the ground state, though where the hole pulls an empty level down, electrons can drift into it. Charges are Bader's, from critic2, and count the hole's own. They're only a rough guide to a shift, since a hole makes its atom's basin swell, and the border between two atoms of one element moves easily. So a species' gain of Bader electrons overstates what the hole draws from the slab, most of all where its atom is bonded to the surface. A bond here is a distance within about 0.4 Å of the sum of two covalent radii.", "scale": "The calculation gives only differences, so each functional is made to match one measured line of each element, which no shift depends on: Hf 4f7/2 at 14.2 eV from the Fermi level in hafnium (as given by the X-Ray Data Booklet), with HSE06 made to match r²SCAN on HfCl4 gas instead; Cl 2p3/2 at 207.39 eV in HCl gas (as given by Beach, 1985); N 1s at 405.52 eV in NH3 gas (as given by Jana and Herbert, 2023); O 1s at 539.9 eV in H2O gas (as given by Ozaki et al., 2016); Si 2p3/2 at 107.1 eV in SiH4 gas (our estimate from the 107.3 eV that Ozaki et al., 2016 give for Si 2p, which we take for the doublet's centre). ", "known_errors": "Our lab check was on OH, water and small molecules on oxides, half of them on TiO₂. r²SCAN missed 14 measured shifts between two lines of one element in one sample by 0.30 eV on average, or 11% of their mean size (HSE06 by 0.31 eV and PBEsol by 0.29 eV), and by 1.1 at most, and had the right sign in 14 of the 14 of 0.2 eV or more. It missed 4 distances between lines of unlike elements by 0.34 eV on average, or 0.16% (HSE06 by 0.26 eV and PBEsol by 0.53 eV), and by 0.5 at most. That met our own marks. It had no case like this one, with such a species on this sort of substrate, so these values' errors may be larger. A transition metal's own line in a compound is less sure: r²SCAN missed 6 measured shifts of Ti, Cr, Fe and Co between gases by 0.45 eV on average, or 18% (HSE06 by 0.30 eV). The scale of Hf is set in a metallic crystal, and carries over to other materials less well. On such scales r²SCAN's binding energies of gases were off from measurements by -0.1 to +0.1 eV for Sn, -1.2 to -0.3 eV for Ti, -1.1 to -0.3 eV for Cr, +0.3 to +0.4 eV for Fe and +0.2 to +0.9 eV for Co (at most 0.3%), and no other element was tested. A distance between such a line and another element's has that error too, and shifts between like compounds should be surer. On the molecules by which we chose the PAW files, r²SCAN's shifts differed on average from those of all-electron PySCF, whose whole core relaxes, by 0.04 eV for Hf (2%; 3 molecules; 0.25 eV in the final-state part alone), 0.09 eV for Cl (3%; 7 molecules; 0.03 eV in the final-state part alone), 0.04 eV for N (1%; 8 molecules; 0.02 eV in the final-state part alone), 0.03 eV for O (2%; 8 molecules; 0.05 eV in the final-state part alone) and 0.18 eV for Si (7%; 6 molecules; 0.11 eV in the final-state part alone). In tests on a few insulators and semiconductors, a line moved by 0.03 eV on average and 0.16 at most with the holes twice as far apart, at the same coverage (21 holes, in PBEsol); by 0.03 eV on average and 0.10 at most with a thicker slab (9 holes, in PBEsol); by 0.01 eV on average and 0.08 at most with a finer k-mesh (15 holes, in PBEsol); by 0.03 eV on average and 0.13 at most with a cutoff of 600 eV and exact projectors (9 holes, in r²SCAN). Between our thin slabs of one compound, the distance of the substrate's own lines from each other varies by up to about 0.4 eV (0.7 in SrTiO₃). No shift of a surface species from a free molecule was checked against measurements, and such a one also has the error of the face's vacuum level. The lines are for this coverage, and include the field of the species in the other cells. In three PBEsol tests outside metals, a quarter of the coverage moved a line by 0.14 to 0.37 eV, or 14 to 27% of the species' change to the vacuum level. A line also depends on its structure: bonds 0.02 Å shorter moved one molecule's Hf 4f by 0.22 eV.", "substrate": {"about": "Its own lines are of a hole on one atom near the clean slab's middle, which is only 4 Å under its outermost atoms, moved by their initial-state shifts to the mean of that element's atoms there.", "binding_energy_eV": {"Si 2p3/2": {"r²SCAN": 108.64, "HSE06": 108.69, "PBEsol": 108.4}, "O 1s": {"r²SCAN": 537.97, "HSE06": 537.95, "PBEsol": 537.94}}, "electronic_permittivity_in_the_slab's_middle_in_r²SCAN": 2.2, "change_of_the_vacuum_level_from_the_clean_face's_in_r²SCAN_eV": 0.01}, "lines": [{"line": "Hf 4f7/2", "atom": "Hf1", "which_is": "Hf in Cl2H3HfN2, bonded to 2 N and 2 Cl, and to 2 O of the surface", "atoms_like_it_with_itself": 1, "bond_lengths_ang": {"N": [2.07, 2.28], "Cl": [2.35, 2.42], "surface O": [1.95, 2.39]}, "height_over_the_clean_face's_outermost_heavy_atom_ang": 1.2, "binding_energy_eV": {"r²SCAN": 22.63, "HSE06": 22.64, "PBEsol": 22.23}, "shifts": [{"from": "free HfCl4's Hf bonded to 4 Cl", "eV": {"r²SCAN": -1.64, "HSE06": -1.63, "PBEsol": -1.66}, "initial-state_part_in_r²SCAN_eV": -1.04, "final-state_part_in_r²SCAN_eV": -0.6}], "in_r²SCAN": {"bader_charge_without_and_with_the_hole_e": [2.48, 2.55], "species'_gain_of_bader_electrons_with_the_hole": 0.29, "correction_for_the_hole's_images_already_included_eV": 2.2}}, {"line": "Cl 2p3/2", "atom": "Cl2", "which_is": "Cl in Cl2H3HfN2, bonded to Hf", "atoms_like_it_with_itself": 2, "bond_lengths_ang": {"Hf": [2.35]}, "height_over_the_clean_face's_outermost_heavy_atom_ang": 2.8, "binding_energy_eV": {"r²SCAN": 204.47, "HSE06": 204.5, "PBEsol": 204.49}, "shifts": [{"from": "free HfCl4's Cl bonded to Hf", "eV": {"r²SCAN": -1.66, "HSE06": -1.65, "PBEsol": -1.65}, "initial-state_part_in_r²SCAN_eV": -1.1, "final-state_part_in_r²SCAN_eV": -0.56}], "in_r²SCAN": {"bader_charge_without_and_with_the_hole_e": [-0.64, 0.1], "species'_gain_of_bader_electrons_with_the_hole": 0.14, "range_of_the_like_atoms'_initial-state_shifts_from_this_one_eV": [0.0, 0.18], "correction_for_the_hole's_images_already_included_eV": 2.29}}, {"line": "N 1s", "atom": "N3", "which_is": "N in Cl2H3HfN2, bonded to H, N and Hf", "atoms_like_it_with_itself": 1, "bond_lengths_ang": {"H": [1.01], "N": [1.44], "Hf": [2.07]}, "hydrogen_bonds": ["accepted from O, 1.83 Å from the H"], "height_over_the_clean_face's_outermost_heavy_atom_ang": 1.1, "binding_energy_eV": {"r²SCAN": 404.65, "HSE06": 404.71, "PBEsol": 404.74}, "shifts": [{"from": "free N2H4's N bonded to 2 H and N", "eV": {"r²SCAN": -1.31, "HSE06": -1.28, "PBEsol": -1.27}, "initial-state_part_in_r²SCAN_eV": 0.73, "final-state_part_in_r²SCAN_eV": -2.04}], "in_r²SCAN": {"bader_charge_without_and_with_the_hole_e": [-0.92, -0.89], "species'_gain_of_bader_electrons_with_the_hole": 0.16, "correction_for_the_hole's_images_already_included_eV": 2.19}}, {"line": "N 1s", "atom": "N4", "which_is": "N in Cl2H3HfN2, bonded to 2 H, N and Hf", "atoms_like_it_with_itself": 1, "bond_lengths_ang": {"H": [1.01, 1.01], "N": [1.44], "Hf": [2.28]}, "height_over_the_clean_face's_outermost_heavy_atom_ang": 2.3, "binding_energy_eV": {"r²SCAN": 406.65, "HSE06": 406.72, "PBEsol": 406.65}, "shifts": [{"from": "free N2H4's N bonded to 2 H and N", "eV": {"r²SCAN": 0.69, "HSE06": 0.73, "PBEsol": 0.65}, "initial-state_part_in_r²SCAN_eV": 2.18, "final-state_part_in_r²SCAN_eV": -1.49}], "in_r²SCAN": {"bader_charge_without_and_with_the_hole_e": [-0.91, -0.99], "species'_gain_of_bader_electrons_with_the_hole": 0.15, "correction_for_the_hole's_images_already_included_eV": 2.25}}, {"line": "O 1s", "atom": "O5", "which_is": "surface O bonded to H and Si, and to Hf of the species", "atoms_like_it_with_itself": 1, "bond_lengths_ang": {"H": [0.97], "Si": [1.67], "species Hf": [2.39]}, "height_over_the_clean_face's_outermost_heavy_atom_ang": 0.0, "binding_energy_eV": {"r²SCAN": 539.38, "HSE06": 539.39, "PBEsol": 539.27}, "shifts": [{"from": "the substrate's own line", "eV": {"r²SCAN": 1.41, "HSE06": 1.44, "PBEsol": 1.33}, "initial-state_part_in_r²SCAN_eV": 1.27, "final-state_part_in_r²SCAN_eV": 0.14}], "in_r²SCAN": {"bader_charge_without_and_with_the_hole_e": [-1.47, -0.9], "correction_for_the_hole's_images_already_included_eV": 2.08}}, {"line": "O 1s", "atom": "O6", "which_is": "surface O bonded to Si, and to Hf of the species", "atoms_like_it_with_itself": 1, "bond_lengths_ang": {"Si": [1.61], "species Hf": [1.95]}, "height_over_the_clean_face's_outermost_heavy_atom_ang": -0.3, "binding_energy_eV": {"r²SCAN": 536.96, "HSE06": 536.93, "PBEsol": 536.98}, "shifts": [{"from": "the substrate's own line", "eV": {"r²SCAN": -1.01, "HSE06": -1.02, "PBEsol": -0.96}, "initial-state_part_in_r²SCAN_eV": -0.39, "final-state_part_in_r²SCAN_eV": -0.62}], "in_r²SCAN": {"bader_charge_without_and_with_the_hole_e": [-1.45, -0.83], "correction_for_the_hole's_images_already_included_eV": 2.08}}], "agreement_of_the_functionals": {"shifts_whose_sign_they_agree_on": 6, "shifts_whose_sign_they_disagree_on": 0, "their_mean_span": "0.05 eV, or 4% of the shifts' mean size"}, "clean_face's_top_atoms'_binding_energies_in_r²SCAN_eV": ["O bonded to H and Si, 0.3 Å deep: 538.52", "O bonded to 2 Si, 1.3 Å deep: 538.13", "O bonded to 2 Si, 1.9 Å deep: 538.04", "O bonded to 2 Si, 2.9 Å deep: 537.98"], "structure": {"about": "In Å, with z along the outward normal. The atoms with lines are numbered, and the rest of the species and the slab's nearest atoms follow.", "cell_ang": [[12.857, 0.0, 0.0], [-2.052, 12.692, 0.0], [0.0, 0.0, 22.0]], "atoms": ["Hf1 0.00 0.00 0.00", "Cl2 -1.75 0.31 1.54", "N3 0.56 1.99 -0.18", "N4 1.25 1.60 1.03", "O5 2.04 -0.17 -1.23", "O6 -1.03 -0.46 -1.59", "Cl 0.99 -2.02 0.88", "H 1.12 2.60 -0.76", "H 0.97 2.16 1.83", "H 2.26 1.60 0.93", "H 2.42 -1.05 -1.10", "Si -1.39 -1.07 -3.03", "Si 2.39 0.56 -2.70", "H -1.04 2.80 -0.57", "H 1.84 -3.54 -0.89", "O 1.08 1.42 -3.04", "O -0.89 -0.01 -4.15", "O -0.58 -2.46 -3.19", "O 2.61 -0.61 -3.77", "O 3.66 1.54 -2.56", "O -2.94 -1.43 -3.27", "O -1.75 3.17 -1.14", "O -0.08 4.73 -2.54", "O 2.43 -3.41 -1.65", "Si -0.14 1.42 -4.12", "Si -1.39 3.77 -2.59"]}, "run_times": ["the ground state of a slab in VASP, in PBEsol and then r²SCAN and then HSE06, with its answer to a field (119 atoms): 1,690 s on 16 vCPUs (AMD EPYC).", "a core hole of a slab in VASP, in PBEsol and then r²SCAN and then HSE06, 6 runs (119 atoms): 704 to 1,328 s each on 16 vCPUs (AMD EPYC, Intel Xeon)."]}